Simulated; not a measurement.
{"formula": "BP", "space_group": "F-43m", "property": "point defect", "of": {"defect": "interstitial P"}, "method": {"name": "HSE06 supercell at one k-point, with the atoms relaxed from where r²SCAN left them after a search in PBEsol, and corrected for its size, with r²SCAN's changes of energy in a larger supercell of 128 atoms", "program": "VASP 6.6.1, with our DFT code for the band gap and the permittivities, our DFT code for the step to the valence-band top, and pydefect 0.10.1 for the correction", "known_error": "This sort of defect wasn't checked systematically, but donors' levels deeper than 0.1 eV were 0.3 eV from measured ones on average, and anion vacancies' 0.5 eV; those tests had no larger supercell and no relaxation in the hybrid. Any check of this hybrid's levels against measurement, here or in the notes, used r²SCAN's step from the supercell's highest filled level to the valence-band top. None was repeated with the hybrid's own step, which is used here. That step is calculated in our DFT code, and is taken to be the same in VASP."}, "notes": ["The remaining notes are on the crystal's structure and ground state.", "The gap in r²SCAN is typically 20 to 30% too narrow, by our tests."], "caution": "Some of these results are doubtful; see the notes after them.", "structure": {"cell": {"a": 4.537}, "sites": [["B", "4a", 0, 0, 0], ["P", "4c", 0.25, 0.25, 0.25]], "relaxed_in": "r²SCAN", "starting_structure": "a measured one from the Crystallography Open Database"}, "values": {"host_band_gap_eV": 1.96, "stable_charges": [1, 0, -1], "transition_levels": [{"charges": "+1/0", "above_valence_band_eV": 0.57, "below_conduction_band_eV": 1.39}, {"charges": "0/-1", "above_valence_band_eV": 1.15, "below_conduction_band_eV": 0.81}]}, "ground_state": {"method": "r²SCAN", "program": "our DFT code", "energy_above_hull_meV_per_atom": 0, "magnetic_order": "none"}, "notes_on_the_results": {"notes": ["Charges from +1 to −3 were calculated, in a supercell of 54 atoms whose images lie 9.6 Å apart. There, at one mean-value k-point, away from Γ, VASP relaxed 19 defect structures with PBEsol, and then, with r²SCAN, the best at each charge that the defect held. A relaxation stops, often at its first step in the second functional, once it is predicted to gain under 4 meV more in the first or 8 meV in the second, and that gain is counted. One that runs out of steps may have up to 50 meV left. The size correction (after Kumagai and Oba) uses a static permittivity of 8.8.", "VASP then relaxed the perfect cell and five of the defect's structures in HSE06, on the same lattice. The perfect cell's atoms hardly moved. The valence-band top is the perfect cell's highest level, moved by HSE06's own step from its k-point to the true top, and the gap of 2.0 eV is HSE06's by our DFT code. The step from the perfect cell's highest filled level to the valence-band top is 0.38 eV, by two HSE06 runs in our DFT code on r²SCAN's structures: the perfect supercell at its one k-point, and the crystal's own cell on a k-mesh. Having only one k-point shifts that level, usually downwards through the exact exchange, and counting the step from it cancels that error.", "With r²SCAN, VASP also relaxed the states that are stable or nearly so in a larger supercell, of 128 atoms whose images lie 12.8 Å apart, and corrected them likewise. That changed their energies by +0.10 eV at +1, −0.33 eV at 0 and −0.62 eV at −1. HSE06 wasn't run in that cell, and its energies at those charges are given the same changes. A still larger cell might move a level by up to as much again, either way.", "As the Fermi level rises through the gap, the defect's charge goes from +1 to 0, then −1. (+1/0) lies 0.57 eV above the valence-band top and 1.39 eV below the conduction-band bottom. (0/−1) lies 1.15 eV above the valence-band top and 0.81 eV below the conduction-band bottom.", "Counting from the valence-band top, the study from r²SCAN's energies, in the same gap, has (+1/0) at 0.57 eV; (0/−1) at 1.24 eV.", "At a charge of −1, it has 2 B at 1.84 to 1.90 Å and 1 P at 1.99 Å, and one P atom has moved 1.0 Å away from it. At a charge of 0, with one unpaired electron and 53% of the atoms' spin on two P, it has 3 B at 1.81 to 2.18 Å and 1 P at 2.03 Å, and one P atom has moved 1.1 Å away from it. At a charge of +1, it has 3 B at 1.83 to 2.17 Å and 1 P at 2.00 Å, and one P atom has moved 1.1 Å away from it.", "The defect's own relaxation in HSE06 gained 0.01 eV at +1, 0.01 eV at 0, 0.01 eV at −1 and 0.86 eV at −3.", "No figures are given for its capture of a hole at a charge of −1, since the larger supercell changed the energies of the two charges very unequally, but the atoms' relaxation between them was calculated only in the smaller one.", "Each charge's spin was chosen in PBEsol, at a k-point that splits degenerate levels, so a higher one may be the true one. At a charge of −1 the larger supercell changed the energy by far more than is usual, so the two cells may have relaxed to different structures, and the energies and levels there are less sure. Only the nearest neighbours are listed, so longer bonds may be left out."]}, "run_times": {"this_property": ["Our DFT code, r²SCAN single point (2 atoms, 7×7×7 k-mesh): 2 s on 4 vCPUs (AMD EPYC).", "Our DFT code, HSE06 single point with band energies (2 atoms, 9×9×9 k-mesh, bands at 3 k-points): 10 s on 16 vCPUs (AMD EPYC).", "Our DFT code, r²SCAN single point with band energies (2 atoms, 9×9×9 k-mesh, bands at 4 k-points): 2 s on 4 vCPUs (AMD EPYC).", "Our DFT code, r²SCAN DFPT Γ-point phonons, permittivity and Born charges with their ground state (2 atoms, 7×7×7 k-mesh, 7×7×7 k-mesh for the density and further k-points of its own for the field's response): 4 s on 4 vCPUs (AMD EPYC).", "pydefect, finite-size charge corrections, 30 runs: 2 to 3 s each on 4 vCPUs, summing to 63 s.", "Our DFT code, HSE06 single point of the perfect supercell for the step to the valence-band top (54 atoms, 1 k-point): 50 s on 16 vCPUs (Intel Xeon).", "Our DFT code, HSE06 single point with band edges for the step to the valence-band top (2 atoms, 1,100 k-points): 40 s on 16 vCPUs (Intel Xeon).", "Its runs, timed or not, include those on the perfect crystal, and the semilocal search for the defect's structures."]}}